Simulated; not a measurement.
{"formula": "Hf2N", "space_group": "Pnnm", "property": "plasma frequency and Fermi velocity", "method": {"name": "r²SCAN", "program": "The DFT code and BoltzTraP2 26.3.1", "known_error": "In our tests on 28 metals, its plasma frequencies missed the measured ones by 13% in the median and were mostly too high, most of all in the magnets Fe and FeSn, at 1.7 and 2.6 times the measured."}, "notes": ["BoltzTraP2 interpolated the bands from 360 irreducible k-points. The sums over the Fermi surface are at 300 K, without spin–orbit coupling. The plasma frequency is Drude's, unscreened. All electrons are taken to have one mean free path λ, which isn't calculated. Correlations that make electrons heavier are left out."], "structure": {"cell": {"a": 5.185, "b": 5.489, "c": 3.229}, "sites": [["Hf", "4g", 0.2689, 0.3227, 0], ["N", "2a", 0, 0, 0]], "relaxed_in": "r²SCAN", "starting_structure": "a calculated one from the Open Quantum Materials Database"}, "values": {"plasma_frequency_eV": 3.96, "rms_fermi_velocity_1e5_m_per_s": 4.95, "resistivity_times_mean_free_path_1e-16_ohm_m2": 15.9, "lowest_plasma_frequency_eV": 3.29, "highest_plasma_frequency_eV": 5.03, "resistivity_times_mean_free_path_along_best_axis_1e-16_ohm_m2": 9.85, "resistivity_times_mean_free_path_along_worst_axis_1e-16_ohm_m2": 23.3}, "ground_state": {"method": "r²SCAN", "program": "dft", "energy_above_hull_meV_per_atom": 5, "magnetic_order": "none"}, "notes_on_the_results": {"notes": ["The plasma frequency is 5.03 eV along c, 3.30 along b and 3.29 along a, with a root mean square of 3.96.", "The resistivity times λ is 9.85 × 10⁻¹⁶ Ω m² along c, 22.7 along b and 23.3 along a, with a harmonic mean of 15.9."]}, "run_times": {"this_property": ["r²SCAN single point with band energies, 2 runs (6 atoms, 504 k-points): 20 s (bands at 150 k-points) and 24 s (bands at 320 k-points) on 4 vCPUs (AMD EPYC).", "r²SCAN single point with band energies (6 atoms, 504 k-points, bands at 360 k-points): 8 s on 16 vCPUs (AMD EPYC).", "BoltzTraP2, band interpolation and Boltzmann transport, 2 runs (6 atoms, 5 bands): 4 s (360 irreducible k-points) and 5 s (150 irreducible k-points) on 4 vCPUs (AMD EPYC).", "Together these used 5.7 vCPU-minutes."]}}